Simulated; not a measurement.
{"formula": "Cs2Pt3Se4", "space_group": "Fmmm", "property": "electronic permittivity and Born charges", "method": {"name": "HSE06 perturbation theory, with the ions held, on the structure from r²SCAN+rVV10", "program": "dft", "known_error": "In our tests of HSE06 on 19 crystals without moments, the electronic permittivity was typically 2% from the measured one, and at worst 35% too low."}, "notes": ["Those differ slightly, which adds to the error of any difference between the runs, and can by itself fail a check.", "The indices and the reflectance, at normal incidence, hold well below the gap and above the vibrations, and the polarisability is by Clausius and Mossotti's relation. A single permittivity is a mean over directions, and the single index and the reflectance follow from the mean electronic permittivity. The principal indices are listed lowest first, and the birefringence is their spread.", "Tensors have x along a and y in the plane of a and b, and a Born tensor is that of the atom at its site's listed position, with a row for each direction of the field. An element's sites are numbered in the structure's order.", "The structure's stability wasn't tested in HSE06.", "The values leave out spin–orbit coupling.", "The remaining notes are on the crystal's structure and ground state.", "The gap in r²SCAN+rVV10 is typically 20 to 30% too narrow, by our tests."], "caution": "Some of these results are doubtful; see the notes after them.", "values": {"electronic_permittivity": 6.15, "refractive_index": 2.48, "principal_refractive_indices": [2.148, 2.614, 2.645], "birefringence": 0.496, "reflectance_below_the_gap": 0.181, "electronic_polarisability_Å3_per_formula_unit": 38.7, "electronic_permittivity_tensor": [[6.83, 0, 0], [0, 6.99, 0], [0, 0, 4.62]], "born_charges_e": [{"site": "Cs", "mean": 1.5, "tensor": [[1.49, 0, 0], [0, 1.68, 0], [0, 0, 1.33]]}, {"site": "Pt1", "mean": 0.37, "tensor": [[-0.64, 0, 0], [0, 1.46, 0], [0, 0, 0.31]]}, {"site": "Pt2", "mean": 0.39, "tensor": [[0.93, 0.96, 0], [1.01, -0.12, 0], [0, 0, 0.36]]}, {"site": "Se", "mean": -1.04, "tensor": [[-1.05, 0, 0], [0, -1.15, 0.12], [0, 0.06, -0.92]]}]}, "structure": {"cell": {"a": 6.613, "b": 11.379, "c": 13.627}, "sites": [["Cs", "8i", 0, 0, 0.3525], ["Pt", "4a", 0, 0, 0], ["Pt", "8e", 0.25, 0.25, 0], ["Se", "16m", 0, 0.1674, 0.1157]], "relaxed_in": "r²SCAN+rVV10", "starting_structure": "a calculated one from the Materials Project"}, "ground_state": {"method": "r²SCAN+rVV10", "program": "dft", "energy_above_hull_meV_per_atom": 0, "magnetic_order": "none"}, "notes_on_the_results": {"notes": ["The field's first k-mesh was too coarse, so HSE06's response is from a finer one.", "Where the gap without exact exchange is narrow or closed, as it is here, HSE06's electronic permittivity can be far off."]}, "run_times": {"this_property": ["HSE06 single point (9 atoms, 16 k-points): 13 s on 16 vCPUs (AMD EPYC).", "HSE06 DFPT permittivity and Born charges with their ground state (9 atoms, 16 k-points): 9.8 min on 16 vCPUs (AMD EPYC).", "r²SCAN DFPT permittivity and Born charges with their ground state (9 atoms, 16 k-points): 2.0 min on 4 vCPUs (AMD EPYC).", "r²SCAN DFPT permittivity and Born charges with their ground state (9 atoms, 63 k-points, 243-point k-mesh for the density and further k-points of its own for the field's response): 55 s on 16 vCPUs (AMD EPYC).", "HSE06 DFPT permittivity and Born charges with their ground state (9 atoms, 84 k-points, further k-points of its own for the field's response): 1.8 min on 32 vCPUs (AMD EPYC).", "Together these used 4.0 vCPU-hours."]}}